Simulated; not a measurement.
{"fragment": "SiHF", "formula": "SiHF", "face": "CoSi₂(110)", "about": "Part of a network of reactions for the thermal atomic layer deposition of CoSi2 on itself. The slab was cut from the crystal at rev-vdW-DF2's lattice (a = 5.349 Å), and is 7.6 Å thick, with its lowest 60% of atoms held and Co and Si outermost. In rev-vdW-DF2 its surface energy is 16% above that of the lowest face that was tried, (111), at chemical potentials midway between those of the film's equilibria with its two neighbouring solids. In rev-vdW-DF2's tests of this slab with Cl, CO and an adatom, a finer k-mesh than the energies' moved an energy of adsorption by up to 0.03 eV (1.8%), a wider cell (where the site was the same) by 0.02 eV (1.3%), and more held layers by 0.03 eV (1.8%), where the percentages are of those energies' mean size.", "method": "Plane-wave PAW DFT. rev-vdW-DF2 made the structures and vibrations, from starts that learned potentials proposed, and r²SCAN+rVV10, optB88-vdW and RPBE are single points on those structures. optB88-vdW is close kin to rev-vdW-DF2, so their agreement shows little, and RPBE has no dispersion, so it binds large fragments too weakly. A star marks what is adsorbed. Each fragment is alone in its cell on a clean face, where a film that grows is crowded and rough. Energies are electronic, with no zero-point energy unless they say so. The slab is Co30Si60, with its lowest 54 atoms held, in a cell of 1.21 nm² by 25 Å, with a dipole correction. Its k-mesh is 2×2 shifted for structures and 3×3 shifted for energies, which are extrapolated from a Gaussian smearing of 0.2 eV. Each energy had a search for lower electronic states. rev-vdW-DF2's also tested for a magnet, and the other methods have spin only where it found one. Free molecules and solids were relaxed in rev-vdW-DF2 too, in cells and meshes of their own, and each method has one cutoff for them and the slab. Atoms count as bonded within 1.22 times the sum of their covalent radii plus 0.1 Å, and hollows of different stacking aren't told apart. Wavenumbers are with the slab held still, so by the reduced mass the stretch of a bond to one of its atoms is too low, by up to about half where that atom is much the lighter.", "search": "The learned potential PET-MAD relaxed 40 starts, which were made by docking it at random sites. It then tried 16 changes to the lowest. Another learned potential relaxed 96 more starts. DFT relaxed 5 of the proposed structures.", "known_errors": ["Against 9 binding energies of H, O and small molecules on Ru, Rh and Ir, derived from measurements, the mean absolute error was 0.33 eV (29% of the mean size) in rev-vdW-DF2, 0.49 (43%) in r²SCAN+rVV10, 0.33 (29%) in optB88-vdW and 0.29 (25%) in RPBE. In rev-vdW-DF2, all of them were too strong. RPBE's error is mostly that of NH₃ and two alkanes, which it binds too weakly or not at all. In rev-vdW-DF2, 7 differences between them of over 0.2 eV (0.61 on average) were 25% off, and 100% had the right sign. So rev-vdW-DF2 missed our pass mark (0.2 eV and 25%, with differences under 50% off and 85% right in sign). Trends between faces are barely tested. No measured case had a halogen, a precursor or a large ligand, or was on Mo or a compound.", "A random 75 early fragments were searched again, about three times as hard and from another seed. In rev-vdW-DF2 that found a state over 0.1 eV lower (3% of a mean formation energy) in 6 of them, by at most 0.8 eV. The larger ones among them had had about 50 to 65 starts on PET-MAD, where later ones have 112."], "first_starts_that_became_something_else_on_PET-MAD": {"SiF* + H*": 8, "SiH* + F*": 5}, "formation_energy_eV": {"reaction": "HF(g) + SiH4(g) → SiHF* + 2 H2(g)", "rev-vdW-DF2": -1.8, "r²SCAN+rVV10": -1.99, "optB88-vdW": -1.79, "RPBE": -1.3, "range": "0.69 eV, 40% of their mean size (0.20 eV without RPBE)", "signs": "agree"}, "in_rev-vdW-DF2": {"bonded": "Si to 1 Co and 1 Si", "bonds_to_the_slab_Å": {"Si2–Co(s)": [2.23], "Si2–Si(s)": [2.4]}, "own_bonds_Å": {"F1–Si2": 1.62, "Si2–H3": 1.49}, "bader_charge_e": 0.12, "bader_charges_e": {"F1": -0.86, "Si2": 1.62, "H3": -0.64}, "work_function_eV": {"clean": 5.09, "with_it": 5.25}, "d_band_centre_of_the_bonded_atoms_when_clean_eV": -1.17, "largest_move_of_a_slab_atom_Å": 0.16, "wavenumbers_cm-1": "52 89 161 205 318 497 790 820 2145", "poses_and_their_eV_above_it_on_the_structures_mesh": [["Si to 1 Co and 1 Si", 0.0], ["Si to 1 Co and 2 Si", 0.0], ["Si to 1 Co and 1 Si", 0.04], ["Si to 2 Si", 0.25]], "structure_Å": "F1 0.00 0.00 3.13; Si2 -0.94 0.18 1.83; H3 -2.32 0.22 2.38; Co(s) 0.08 1.01 0.02; Si(s) -0.49 -1.38 0.05"}, "run_times": ["a search for a fragment's poses with the learned potential PET-MAD (93 atoms): 295 s on 16 vCPUs (Intel Xeon).", "relaxations with a learned potential, and not DFT (93 atoms): 21 s on one shared H100.", "rev-vdW-DF2 relaxation of a slab, 6 runs (90 to 93 atoms): 25 to 154 s each on 16 vCPUs (AMD EPYC, Intel Xeon).", "rev-vdW-DF2 single point on a slab, with a search for lower electronic states, 3 runs (90 to 93 atoms): 59 to 470 s each on 16 vCPUs (AMD EPYC, Intel Xeon).", "r²SCAN+rVV10 single point on a slab, with a search for lower electronic states, 2 runs (90 to 93 atoms): 132 to 238 s each on 16 vCPUs (AMD EPYC, Intel Xeon).", "optB88-vdW single point on a slab, with a search for lower electronic states, 2 runs (90 to 93 atoms): 57 to 154 s each on 16 vCPUs (AMD EPYC, Intel Xeon).", "RPBE single point on a slab, with a search for lower electronic states, 2 runs (90 to 93 atoms): 32 to 38 s each on 16 vCPUs (AMD EPYC).", "rev-vdW-DF2 force constants of an adsorbate by finite differences in the DFT code (93 atoms): 278 s on 16 vCPUs (Intel Xeon)."]}